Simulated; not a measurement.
{"formula": "ZrPd9In2", "space_group": "P4/mmm", "property": "relaxed structure and formation energy", "method": {"name": "r²SCAN", "program": "dft", "known_error": "On alloys and other crystals with few anions or none in our tests, it missed measured formation enthalpies by 0.05 eV per atom and volumes by 1.5% on average. Its competing phases and elements may have used any of our builds. Put on one zero, their energies agreed within 0.13 meV per atom in nine of ten, but about one magnetic run in fifty ended in another state."}, "notes": ["A learned potential took the relaxation's first steps, and DFT finished it. No distortion of lower symmetry was looked for, except any that an order of spins or orbitals brings, so the crystal may be unstable against one.", "The hull is built from a list of measured and predicted phases of these elements, in the same method. Most of those were relaxed by a learned potential and then loosely by DFT, which in a few left the potential's cell as it was.", "In our tests the cohesive energies of 22 transition metals missed by 0.4 eV per atom on average, and a compound carries its elements' errors in proportion.", "The states at the Fermi level are averaged over about 0.1 eV.", "A label such as Pd1 counts that element's sites, in the structure's order.", "The formation energy is relative to ω-Zr (lower in r²SCAN than its usual form), fcc Pd (ferromagnetic in r²SCAN, unlike the real metal; the moments lower that metal by about 10 meV per Pd atom) and tetragonal In.", "Our list of phases has no other structure of this formula, so none was compared."], "structure": {"cell": {"a": 4.003, "c": 11.985}, "sites": [["Zr", "1a", 0, 0, 0], ["Pd", "1c", 0.5, 0.5, 0], ["Pd", "2e", 0, 0.5, 0.5], ["Pd", "2h", 0.5, 0.5, 0.331], ["Pd", "4i", 0, 0.5, 0.164], ["In", "2g", 0, 0, 0.336]], "relaxed_in": "r²SCAN", "before_relaxation": {"source": "a calculated one from the Alexandria database", "space_group": "P4/mmm", "cell": {"a": 4.041, "c": 12.106}, "sites": [["Zr", "1a", 0, 0, 0], ["Pd", "1c", 0.5, 0.5, 0], ["Pd", "2e", 0, 0.5, 0.5], ["Pd", "2h", 0.5, 0.5, 0.331], ["Pd", "4i", 0, 0.5, 0.1641], ["In", "2g", 0, 0, 0.3361]]}}, "values": {"formation_energy_eV_per_atom": -0.626, "energy_above_hull_meV_per_atom": 11, "cohesive_energy_eV_per_atom": 4.58, "band_gap_eV": 0.0, "states_at_fermi_level_per_eV_per_atom": 0.45, "unenhanced_sommerfeld_coefficient_mJ_per_K2_per_mol_of_atoms": 1.05, "density_g_per_cm3": 11.06, "volume_Å3_per_atom": 16.0, "magnetic_order": "none", "dimensions_of_bonding": 3, "is_polar": false, "nearest_neighbours_Å": {"Pd–In": 2.81, "Pd–Pd": 2.81, "Zr–Pd": 2.81}, "neighbours": {"Zr": "12 Pd (8 at 2.81 and 4 at 2.83 Å) [cuboctahedron]", "Pd1": "8 Pd at 2.81 Å and 4 Zr at 2.83 Å [cuboctahedron]", "Pd2": "4 In at 2.81 Å and 8 Pd (4 at 2.83 and 4 at 2.85 Å) [cuboctahedron]", "Pd3": "8 Pd (4 at 2.83 and 4 at 2.85 Å) and 4 In at 2.83 Å [cuboctahedron]", "Pd4": "2 Zr at 2.81 Å, 8 Pd (2 at 2.81 and 6 at 2.83 Å) and 2 In at 2.87 Å [cuboctahedron]", "In": "12 Pd (4 at 2.81, 4 at 2.83 and 4 at 2.87 Å) [cuboctahedron]"}, "shortest_distances_of_other_pairs_Å": {"In–In": 3.93}, "lowest_mixture_of_other_formulas": [{"formula": "ZrPd6In", "space_group": "P4/mmm", "share_of_atoms": 0.667, "formation_energy_eV_per_atom": -0.705, "structure_is_from": "Alexandria"}, {"formula": "Pd3In", "space_group": "I4/mmm", "share_of_atoms": 0.333, "formation_energy_eV_per_atom": -0.503, "structure_is_from": "the Materials Project"}], "energy_above_that_mixture_meV_per_atom": 11}, "notes_on_the_results": {"notes": ["The relaxed crystal is itself among the listed phases, one from Alexandria.", "No lower state came from starting with parallel spins."]}, "run_times": {"relaxation_and_ground_state": ["The learned potential PET-MAD, first guess at the structure, which DFT may not use (12 atoms): 12 s on 4 vCPUs (AMD EPYC).", "r²SCAN single point, 5 runs (12 atoms): from 19 s (243 k-points, light settings) to 41 s (432 k-points) on 4 vCPUs (Intel Xeon), summing to 2.2 min.", "r²SCAN relaxation (12 atoms, 196 k-points, 5 steps): 23 s on 16 vCPUs (Intel Xeon).", "r²SCAN single point with band energies (12 atoms, 256 k-points, bands at 115 k-points): 20 s on 16 vCPUs (Intel Xeon).", "Together these used 21 vCPU-minutes."]}}